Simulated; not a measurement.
{"formula": "K3Al(PO4)2", "space_group": "C2/m", "property": "spin–orbit splittings at the band edges", "method": {"name": "r²SCAN with spin–orbit coupling", "program": "dft", "known_error": "In our tests on 11 semiconductors with no atom heavier than tellurium, r²SCAN's split-off energies were typically 5% under the measured ones (in Carrier and Wei, arXiv:cond-mat/0403409), while its gaps are usually too narrow, and its spin splittings have had only one test against measurement (Sakano et al., arXiv:1205.3005)."}, "notes": ["The bands, and so the gap, were made self-consistent with spin–orbit coupling, with no atom moved.", "The crystal has an inversion, which with time reversal keeps every level twofold, so no band's spins are split.", "Coordinates of k are in the reciprocal axes of the conventional cell.", "The remaining notes are on the crystal's structure and ground state.", "The gap in r²SCAN is typically 20 to 30% too narrow, by our tests."], "values": {"r²SCAN_gap_without_the_coupling_eV": 5.99, "r²SCAN_gap_with_the_coupling_eV": 5.99, "valence_top_at": "zone-boundary point k = (1, 0, 0)", "conduction_bottom_at": "Γ", "valence_spin_splitting_meV": 0, "valence_spin_splitting_coefficient_α_eV_Å": 0, "conduction_spin_splitting_meV": 0, "conduction_spin_splitting_coefficient_α_eV_Å": 0}, "structure": {"cell": {"a": 8.901, "b": 5.197, "c": 7.739, "beta": 90.73}, "sites": [["K", "2a", 0, 0, 0], ["K", "4i", 0.3107, 0, 0.2296], ["Al", "2c", 0, 0, 0.5], ["P", "4i", 0.3465, 0, 0.6987], ["O", "4i", 0.2025, 0, 0.588], ["O", "4i", 0.3078, 0, 0.89], ["O", "8j", 0.0575, 0.2569, 0.3372]], "relaxed_in": "r²SCAN", "starting_structure": "a guess, made by putting other elements into another crystal's structure, and relaxing or resizing it with learned potentials"}, "ground_state": {"method": "r²SCAN", "program": "dft", "energy_above_hull_meV_per_atom": 2, "magnetic_order": "none"}, "notes_on_the_results": {"notes": ["Without the coupling, neither edge is a threefold level that lies clear of the other bands, so no split-off energy is given.", "The remaining notes are on the crystal's structure and ground state.", "The crystal's relaxation began in space group P2_1/m with 28 atoms in the primitive cell, and ended within 0.03 Å of the higher symmetry of space group C2/m."]}, "run_times": {"this_property": ["r²SCAN+SOC single point with band energies (14 atoms, 63 k-points, with a search for the band edges over many further k-points): 21 s on 16 vCPUs (Intel Xeon)."]}}